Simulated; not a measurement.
{"formula": "CuAu5Ge", "space_group": "C2/c", "property": "relaxed structure and formation energy", "method": {"name": "r²SCAN", "program": "dft", "known_error": "On alloys and other crystals with few anions or none in our tests, it missed measured formation enthalpies by 0.05 eV per atom and volumes by 1.5% on average. Its competing phases and elements may have used any of our builds. Put on one zero, their energies agreed within 0.13 meV per atom in nine of ten, but about one magnetic run in fifty ended in another state."}, "notes": ["A learned potential took the relaxation's first steps, and DFT finished it. No distortion of lower symmetry was looked for, except any that an order of spins or orbitals brings, so the crystal may be unstable against one.", "The values with spin–orbit coupling rest on a further run, with no atom moved. All the others leave it out.", "The hull is built from a list of measured and predicted phases of these elements, in the same method. Most of those were relaxed by a learned potential and then loosely by DFT, which in a few left the potential's cell as it was.", "In our tests the cohesive energies of 22 transition metals missed by 0.4 eV per atom on average, and a compound carries its elements' errors in proportion.", "The states at the Fermi level are averaged over about 0.1 eV.", "A label such as Au1 counts that element's sites, in the structure's order.", "The formation energy is relative to fcc Cu, fcc Au and diamond Ge.", "Our list of phases has no other structure of this formula, so none was compared."], "values": {"formation_energy_eV_per_atom": 0.07, "energy_above_hull_meV_per_atom": 89, "cohesive_energy_eV_per_atom": 3.49, "band_gap_eV": 0.0, "states_at_fermi_level_per_eV_per_atom": 0.3, "unenhanced_sommerfeld_coefficient_mJ_per_K2_per_mol_of_atoms": 0.72, "density_g_per_cm3": 15.23, "volume_Å3_per_atom": 17.46, "magnetic_order": "none", "formation_energy_with_spin_orbit_eV_per_atom": 0.069, "band_gap_with_spin_orbit_eV": 0.0, "states_at_fermi_level_with_spin_orbit_per_eV_per_atom": 0.31, "dimensions_of_bonding": 3, "is_polar": false, "nearest_neighbours_Å": {"Cu–Ge": 2.47, "Au–Ge": 2.59}, "neighbours": {"Cu": "2 Ge at 2.47 Å and 6 Au (2 at 2.62, 2 at 2.67 and 2 at 2.69 Å)", "Au1": "2 Ge at 2.68 and 2.78 Å, 2 Cu at 2.69 Å and 6 Au (2 at 2.81, 2 at 2.92 and 2 at 2.94 Å)", "Au2": "1 Ge at 2.59 Å, 1 Cu at 2.62 Å and 7 Au at 2.79 to 3.08 Å", "Au3": "1 Ge at 2.61 Å, 1 Cu at 2.67 Å and 7 Au at 2.79 to 3.35 Å", "Ge": "2 Cu at 2.47 Å and 6 Au at 2.59 to 2.78 Å"}, "lowest_mixture_of_other_formulas": [{"formula": "CuAu2", "space_group": "I4/mmm", "share_of_atoms": 0.429, "formation_energy_eV_per_atom": -0.046, "structure_is_from": "Alexandria"}, {"formula": "Au", "share_of_atoms": 0.429}, {"formula": "Ge", "share_of_atoms": 0.143}], "energy_above_that_mixture_meV_per_atom": 89}, "structure": {"cell": {"a": 10.503, "b": 5.454, "c": 8.793, "beta": 103.85}, "sites": [["Cu", "4a", 0, 0, 0], ["Au", "4e", 0, 0.2835, 0.25], ["Au", "8f", 0.1386, 0.4011, 0.0053], ["Au", "8f", 0.2254, 0.1728, 0.6752], ["Ge", "4e", 0, 0.7929, 0.25]], "relaxed_in": "r²SCAN", "before_relaxation": {"source": "a calculated one from the Alexandria database", "space_group": "C2/c", "cell": {"a": 10.67, "b": 5.452, "c": 8.964, "beta": 103.29}, "sites": [["Cu", "4a", 0, 0, 0], ["Au", "4e", 0, 0.287, 0.25], ["Au", "8f", 0.1394, 0.4011, 0.0105], ["Au", "8f", 0.2245, 0.1597, 0.6741], ["Ge", "4e", 0, 0.7871, 0.25]]}}, "notes_on_the_results": {"notes": ["No lower state came from starting with parallel spins."]}, "run_times": {"relaxation_and_ground_state": ["The learned potential PET-MAD, first guess at the structure, which DFT may not use (14 atoms): 15 s on 4 vCPUs (AMD EPYC).", "r²SCAN single point, 2 runs (14 atoms): 26 s (144 k-points, light settings) and 30 s (48 k-points, spin-polarised) on 4 vCPUs (Intel Xeon).", "r²SCAN single point, 3 runs (14 atoms): from 15 s to 27 s (both of those: 144 k-points, spin-polarised, light settings) on 16 vCPUs (Intel Xeon), summing to 61 s.", "r²SCAN relaxation, 2 runs (14 atoms): 33 s (180 k-points, 6 steps) and 40 s (384 k-points, 4 steps) on 16 vCPUs (Intel Xeon).", "r²SCAN single point with band energies (14 atoms, 200 k-points, bands at 264 k-points): 56 s on 16 vCPUs (Intel Xeon).", "r²SCAN single point with density of states (14 atoms, 100 k-points, 800-point k-mesh for the density of states): 33 s on 16 vCPUs (Intel Xeon).", "r²SCAN+SOC single point with density of states (14 atoms, 100 k-points, 800-point k-mesh for the density of states): 97 s on 16 vCPUs (Intel Xeon).", "Together these used 90 vCPU-minutes."]}}